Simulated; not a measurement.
{"formula": "CoMoO3(SeO3)·H2O", "space_group": "P-1", "property": "Bader charges", "method": {"name": "r²SCAN+U (U = 2.3 eV on Co and 2.7 eV on Mo), with Bader's analysis of the density", "program": "our DFT code", "known_error": "In our tests on over 100 crystals, our DFT code's and VASP's mean charges of an element differed by 0.01 e in the median, and by about 0.3 e at most, in perchlorates, where our DFT code's match a calculation with all the electrons."}, "notes": ["Sites are numbered by element in the order of the structure's list, and are given only where an element's atoms differ by 0.05 e or more.", "A Bader charge is not an oxidation state: in a salt it's usually smaller, and in an alloy it also counts how the atoms share the space.", "Our own script averages the atoms' charges, and gives any maximum of the density on a bond between two like atoms of a non-metal or metalloid to those atoms.", "The remaining notes are on the crystal's structure and ground state.", "In our tests on oxides, the gap in r²SCAN with a U missed measured ones by 0.5 eV on average, and was about as often too wide as too narrow.", "r²SCAN+U can choose the wrong magnetic order, or give one to a crystal that really has none."], "values": {"mean_charges_e": {"Co": 1.51, "Mo": 2.83, "H": 0.66, "Se": 2.1, "O": -1.11}, "charges_of_unlike_sites_e": {"O1": -0.94, "O2": -1.12, "O3": -1.13, "O4": -0.97, "O5": -1.15, "O6": -1.28, "O7": -1.15}, "mean_basin_volumes_Å3": {"Co": 9.3, "Mo": 9.1, "H": 1.6, "Se": 15.0, "O": 14.2}}, "structure": {"cell": {"a": 4.973, "b": 6.623, "c": 8.876, "alpha": 91.04, "beta": 97.75, "gamma": 110.07}, "sites": [["Co", "1a", 0, 0, 0], ["Co", "1h", 0.5, 0.5, 0.5], ["Mo", "2i", 0.2056, 0.9052, 0.6056], ["H", "2i", 0.384, 0.3644, 0.1366], ["H", "2i", 0.4624, 0.7411, 0.9809], ["Se", "2i", 0.1405, 0.6885, 0.2415], ["O", "2i", 0.1459, 0.9583, 0.7864], ["O", "2i", 0.1636, 0.1897, 0.5104], ["O", "2i", 0.2152, 0.7838, 0.0735], ["O", "2i", 0.2688, 0.6619, 0.6048], ["O", "2i", 0.3341, 0.5261, 0.2776], ["O", "2i", 0.3572, 0.2559, 0.0541], ["O", "2i", 0.3677, 0.9145, 0.3712]], "relaxed_in": "r²SCAN+U (U = 2.3 eV on Co and 2.7 eV on Mo)", "starting_structure": "a calculated one from the Materials Project"}, "ground_state": {"method": "r²SCAN+U", "program": "our DFT code", "energy_above_hull_meV_per_atom": 0, "magnetic_order": "antiferromagnetic"}, "run_times": {"this_property": ["Our DFT code, r²SCAN+U single point with Bader charges (48 atoms, 84 k-points, spin-polarised): 4.1 min on 16 vCPUs (AMD EPYC)."]}}